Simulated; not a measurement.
{"material": "amorphous Ni₆₆Si₂₇P₇", "nominal_atomic_percent": {"Ni": 66.0, "P": 7.0, "Si": 27.0}, "how_its_cells_were_made": "The learned potential PET-MAD-S 1.6 cooled 6 melts of about 100 atoms (starting temperature 1400 to 2000 K) at 16 to 22 K/ps, with its pressure corrected to DFT's, to 45% of their starting temperature, and then to 300 K in a few ps. VASP, in r²SCAN at one k-point, without spin, then relaxed each glass's atoms and volume at 0 K. So fast a quench leaves more disorder than a real glass has, and the composition may really crystallise or unmix.", "cell": "Number 3 of 6. One cell's values scatter about the glass's.", "atoms_in_the_cell": {"Ni": 65, "P": 6, "Si": 27}, "structure": {"method": "A learned potential's quench, relaxed in r²SCAN by VASP.", "cubic_cell_side_angstrom": 10.267, "positions_angstrom": {"Ni": [[0.79, 4.77, 5.88], [0.72, 7.74, 0.24], [0.08, 1.02, 8.46], [0.07, 2.79, 4.09], [5.43, 6.64, 1.93], [1.13, 8.99, 7.04], [5.96, 7.31, 4.27], [4.81, 7.06, 9.87], [3.28, 5.07, 2.3], [1.64, 4.99, 8.32], [5.79, 10.15, 9.12], [2.74, 2.92, 9.08], [8.32, 6.05, 9.56], [5.1, 0.82, 1.22], [2.84, 3.62, 6.61], [7.9, 3.71, 3.24], [3.94, 5.89, 7.67], [2.5, 7.68, 8.63], [1.06, 0.63, 3.0], [7.04, 8.16, 9.06], [1.6, 6.73, 4.23], [9.91, 3.66, 9.15], [9.92, 7.18, 5.87], [2.5, 1.86, 4.72], [5.82, 2.57, 9.91], [6.39, 5.73, 8.1], [7.16, 0.19, 6.34], [8.07, 4.06, 0.79], [2.36, 1.09, 7.39], [5.06, 0.97, 4.43], [3.67, 9.29, 10.19], [7.94, 1.98, 5.02], [6.15, 1.91, 7.63], [9.88, 5.26, 3.78], [8.39, 1.92, 9.88], [6.69, 3.93, 6.28], [3.54, 8.0, 5.89], [4.46, 4.63, 9.94], [8.14, 8.82, 4.76], [8.93, 5.02, 7.33], [7.15, 0.43, 3.1], [7.81, 6.02, 5.25], [3.0, 7.52, 1.53], [4.93, 9.17, 2.87], [9.54, 9.24, 2.41], [6.24, 7.96, 6.6], [2.62, 8.99, 3.61], [7.4, 8.13, 2.35], [7.56, 10.13, 0.63], [0.15, 6.88, 8.19], [4.15, 3.03, 3.4], [9.13, 1.73, 2.01], [2.45, 1.06, 0.55], [4.69, 10.12, 6.71], [9.27, 6.26, 1.58], [8.69, 2.34, 7.25], [3.49, 5.54, 5.24], [5.67, 4.92, 4.04], [5.79, 3.96, 1.74], [0.42, 9.13, 4.63], [9.45, 8.93, 8.7], [1.93, 2.75, 2.34], [1.57, 4.23, 0.54], [0.38, 1.07, 5.88], [10.22, 10.24, 0.4]], "P": [[6.38, 5.57, 0.21], [7.04, 2.02, 1.43], [5.54, 5.9, 6.02], [6.12, 2.86, 4.34], [6.02, 9.37, 4.82], [0.15, 5.63, 9.91]], "Si": [[7.37, 5.89, 2.87], [9.3, 0.57, 4.01], [4.78, 3.74, 7.91], [9.29, 9.67, 6.53], [1.24, 6.13, 2.05], [3.41, 0.82, 2.78], [7.91, 0.3, 8.48], [7.52, 3.7, 8.61], [2.78, 6.04, 10.1], [1.59, 9.71, 9.15], [1.71, 9.33, 1.56], [4.62, 8.37, 8.11], [8.93, 3.95, 5.43], [2.47, 10.01, 5.58], [4.24, 1.98, 6.27], [3.8, 2.94, 1.04], [0.78, 2.92, 7.3], [1.85, 6.65, 6.64], [8.25, 7.2, 7.4], [10.06, 3.84, 2.06], [0.47, 2.14, 0.33], [4.01, 1.08, 8.99], [9.5, 7.4, 3.66], [5.75, 8.76, 0.82], [3.83, 7.06, 3.59], [8.69, 8.19, 0.46], [2.08, 4.12, 4.16]]}}, "density": {"method": "The volume that VASP's r²SCAN gave after the learned potential's quench.", "known_error": "Against 31 measured amorphous metals it was 3% high on average, and its root-mean-square error in a change was 9%.", "g_per_cm3": 7.3}, "resistivity": {"method": "Calculated by the Kubo–Greenwood formula, in r²SCAN without spin, by our plane-wave PAW DFT code, at 500 eV on a shifted 3×3×3 mesh. The formula's delta function is broadened to a half-width of 0.1 eV at 1/e of its height. The conductivity is averaged over the axes. The structure is VASP's relaxed one, with no thermal motion, so the temperature enters only by the Fermi function. Spin–orbit coupling, localisation beyond the cell, and a real sample's impurities, voids and surfaces are left out.", "known_error": "It narrowly missed our bar on 93 measured amorphous metals with under 40% of Mn, Fe and Co. It was about 10% low on average, and the root-mean-square error of the logarithm was 26% (32% among films), against 53% for one constant. By a split made afterwards, the 71 that are based on transition metals give 21% against 28%, with 83% of clearly different pairs in the right order, where our bar is 85%. All ten that measure over 300 µΩ cm came out at 0.4 to 0.7 of that. Only one of the 93 held nitrogen, and none was a boride or phosphide of an early transition metal.", "cautions": ["Some of these results are doubtful; see the notes after them."], "at_300_k_microohm_cm": 165.0, "at_other_broadenings_microohm_cm": {"0.05 eV": 192.0, "0.2 eV": 159.0, "0.4 eV": 167.0}, "notes_on_the_results": {"cautions": ["In this cell, the program found no broadening at which the conductivity is level at 300 K.", "Among the checked alloys that were calculated at 100 to 200 µΩ cm, one constant did as well as this method (22%), so a small difference from another such alloy may not be real."]}}, "density_of_states": {"method": "Our sums over the same levels, in r²SCAN without spin, by our plane-wave PAW DFT code, each broadened by exp(−x²/s²) with s = 0.15 eV, and counting both spins.", "known_error": "It wasn't checked against measurements. A measured Sommerfeld coefficient is larger than the bare one, by the electrons' coupling to vibrations and spins.", "at_the_fermi_level_per_ev_and_atom": 0.43}, "run_times": ["r²SCAN ground state and Kubo–Greenwood sums in our DFT code (98 atoms): 149 s on 16 vCPUs (AMD EPYC)."]}